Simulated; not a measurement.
{"formula": "MgPbAt4", "space_group": "C2/m", "property": "band gap", "method": {"name": "HSE06, without phonons or spin–orbit coupling, but for the values that name the coupling", "program": "dft", "known_error": "In our tests on ten halides of Tl or Pb, HSE06 without spin–orbit coupling missed the measured gap by 0.3 eV on average, either way."}, "notes": ["The change that spin–orbit coupling makes to the gap is from HSE06 made self-consistent with it.", "In our tests on five halides of Tl or Pb, HSE06's gap with the coupling was 0.4 to 1.0 eV narrower than the measured one.", "Coordinates of k are in the reciprocal axes of the conventional cell.", "The remaining notes are on the crystal's structure and ground state.", "Nearly all the compounds of At from which the hull is built are copies of like elements' compounds, so a missing competing phase is likelier than usual.", "Spin–orbit coupling, left out unless a result names it, is strong in At. In our r²SCAN tests it raised four astatides' formation energies by 0.2 eV per At atom, lowered KAtF₄'s by as much, and narrowed the astatides' gaps by up to 0.9 eV."], "values": {"band_gap_eV": 2.56, "gap_type": "indirect", "valence_top_at": "zone-boundary point k = (0, 0, 0.5)", "conduction_bottom_at": "zone-boundary point k = (1, 0, 0)", "least_direct_gap_eV": 2.82, "least_direct_gap_at": "zone-boundary point k = (0, 0, 0.5)", "band_gap_with_spin_orbit_eV": 1.51, "least_direct_gap_with_spin_orbit_eV": 1.71}, "structure": {"cell": {"a": 16.154, "b": 4.423, "c": 7.87, "beta": 118.01}, "sites": [["Pb", "2a", 0, 0, 0], ["Mg", "2d", 0, 0.5, 0.5], ["At", "4i", 0.1257, 0, 0.7707], ["At", "4i", 0.369, 0, 0.6783]], "relaxed_in": "r²SCAN+rVV10", "starting_structure": "a guess, made by putting other elements into a structure that a learned potential had relaxed, and scaling its cell"}, "ground_state": {"method": "r²SCAN+rVV10", "program": "dft", "energy_above_hull_meV_per_atom": 18, "band_gap_eV": 2.31, "band_gap_with_spin_orbit_eV": 1.32, "magnetic_order": "none"}, "run_times": {"this_property": ["HSE06 single point with band energies, 2 runs (6 atoms): 16 s (16 k-points, bands at 1 k-point) and 39 s (45 k-points, bands at 7 k-points) on 16 vCPUs (Intel Xeon).", "HSE06+SOC single point with band energies (6 atoms, 16 k-points, bands at 1 k-point): 3.0 min on 16 vCPUs (Intel Xeon).", "Together these used 63 vCPU-minutes."]}}